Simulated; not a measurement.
{"formula": "PbTcCl6", "space_group": "C2/m", "property": "magnetic ground state among collinear orders", "method": {"name": "r²SCAN+rVV10", "program": "dft", "known_error": "On insulators without a U in our tests, it told rightly whether a magnet has a net moment or is an antiferromagnet in 124 of 135, missed measured ordered moments by 0.4 μB on average, and gave an order to 9 of 22 that really have none. Its competing phases and elements may have used any of our builds. Put on one zero, their energies agreed within 0.13 meV per atom in nine of ten, but about one magnetic run in fifty ended in another state."}, "notes": ["The moments are spins alone, and a site's is that within a sphere whose radius is about 0.4 of its atom's shortest bond. That holds only a third to three quarters of a 4d or 5d ion's spin.", "A label such as Cl1 counts that element's sites, in the structure's order.", "The values with spin–orbit coupling rest on a further run, with no atom moved and the spins started along c. All the others leave it out.", "Without a U, the gap in r²SCAN+rVV10 of a compound with moments on an open d shell can be several times too narrow."], "caution": "Some of these results are doubtful; see the notes after them.", "structure": {"cell": {"a": 7.887, "b": 9.045, "c": 7.314, "beta": 120.19}, "sites": [["Pb", "2a", 0, 0, 0], ["Tc", "2c", 0, 0, 0.5], ["Cl", "4i", 0.2775, 0, 0.4608], ["Cl", "8j", 0.1389, 0.182, 0.7675]], "relaxed_in": "r²SCAN+rVV10", "starting_structure": "a calculated one from the Alexandria database"}, "values": {"magnetic_order": "antiferromagnetic", "kind_of_order_is_decided_in_this_method": true, "net_moment_μB_per_formula_unit": 0.0, "site_moments_μB": {"Tc": [2.0, -2.0], "Cl1": [0.05, -0.05], "Cl2": [0.04, -0.04]}, "with_spin_orbit": {"sizes_of_spin_moments_μB": {"Tc": 2.0}}, "without_it_on_the_same_k_points": {"sizes_of_spin_moments_μB": {"Tc": 2.0}}, "list_of_orders": [{"order": "the ground state's order (spins opposed in all of the Tc–Tc pairs at 6.02 Å and all at 7.31 Å)", "energy_meV_per_magnetic_atom": -13.8}, {"order": "spins opposed in half of the Tc–Tc pairs at 6.02 Å and all at 7.31 Å", "energy_meV_per_magnetic_atom": -10.0}, {"order": "spins opposed in all of the Tc–Tc pairs at 6.02 Å and none at 7.31 Å", "energy_meV_per_magnetic_atom": -9.1}, {"order": "spins opposed in none of the Tc–Tc pairs at 6.02 Å and all at 7.31 Å", "energy_meV_per_magnetic_atom": -5.9}, {"order": "parallel spins", "energy_meV_per_magnetic_atom": 0}]}, "ground_state": {"method": "r²SCAN+rVV10", "program": "dft", "energy_above_hull_meV_per_atom": 46}, "notes_on_the_results": {"notes": ["By their coarse meshes of k-points, the list's energies can be several meV off.", "Spins are opposed in all of the Tc–Tc pairs at 6.00 Å and in all at 7.31 Å. With its spins parallel, the net moment is 3.00 μB per formula unit, which counts the spin outside the spheres too.", "This is the lowest state found from 11 collinear starts. The list's distances and energies, per Tc, are from rougher runs with fewer k-points, on the structure relaxed from parallel spins. With the two compared states relaxed and with the full k-points, this state lies 14.0 meV per Tc below parallel spins. The list leaves out further states, from −4.8 up."]}}